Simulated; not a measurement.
{"formula": "LaAu2", "space_group": "I4_1/amd", "property": "optical response and colour of a metal", "method": {"name": "r²SCAN", "program": "dft", "known_error": "In our tests on 21 metals, its reflectance near 633 nm missed the measured one by 4 percentage points in the median, but by 19 to 28 in copper, TiN and AuAl₂, and in an earlier test by 38 in VN."}, "notes": ["The spectrum is that of independent particles, without local fields or spin–orbit coupling. The free electrons' damping isn't calculated, but taken as 0.1 eV. The transitions between bands are smeared by 0.1 eV, and their lifetimes, which would smooth peaks and dips, are left out.", "A reflectance is a flat surface's at normal incidence, and the colour is that of its mirror reflection in daylight. They and ε are means over polarisations. The film is free-standing and has that mean ε, and the sunlight is AM1.5G. The sphere is far smaller than the wavelength, and a value for a range is a mean over photon energy. The dip is the lowest clear local minimum from 390 to 750 nm, and its place is only rough.", "r²SCAN puts the filled d bands of Au too high, so any transitions from them begin too low, in a true metal by some tenths of an eV. r²SCAN misplaces the f levels of La, so the transitions from or to them are unreliable.", "The lowest plasmon is taken as the first energy at which ε₁ rises through zero with an ε₂ under 2, or under 5 if that zero is sharp. The strongest peak of energy loss can lie far higher. Over 8 eV ε₁ often grazes zero, so the plasmon can be many eV wide, and another zero could have counted. Its energy hasn't been tested against measurement."], "caution": "The crystal's structure or ground state is in some doubt; see the notes after the results.", "structure": {"origin_choice": 2, "cell": {"a": 4.092, "c": 18.116}, "sites": [["La", "4a", 0, 0.75, 0.125], ["Au", "8e", 0, 0.25, 0.2992]], "relaxed_in": "r²SCAN", "starting_structure": "a calculated one from the Alexandria database"}, "values": {"unscreened_plasma_energy_of_free_electrons_eV": 3.79, "least_unscreened_plasma_energy_over_polarisations_eV": 3.43, "polarisation_of_plasmon_and_onset": "across c", "lowest_plasmon_eV": 11.08, "interband_onset_eV": null, "reflectance_percent": {"450 nm": 45, "550 nm": 51, "633 nm": 52, "650 nm": 51}, "permittivity_at_633_nm": {"ε1": -2.7, "ε2": 14}, "dip_in_reflectance": {"wavelength_nm": 690, "reflectance_percent": 48}, "interband_ε2": {"0.5 eV": 87, "0.75 eV": 43, "1 eV": 30, "1.25 eV": 20, "1.5 eV": 14, "2 eV": 13, "3 eV": 5.3, "5 eV": 8.7}, "plasmonic_quality_−ε1/ε2_at_633_nm": 0.2, "colour_CIELAB": {"L*": 76, "a*": -2, "b*": 6, "C*": 7}, "sunlight_absorbed_by_an_opaque_piece_percent": 42, "daylight_through_a_10_nm_film_percent": 35, "width_of_hyperbolic_range_eV": 0.0, "absorption_of_a_small_sphere_in_water_um2_per_um3": {"400 to 700 nm": 27, "700 to 1350 nm": 7.8}, "mean_interband_ε2_from_800_to_2500_nm": 33}, "ground_state": {"method": "r²SCAN", "program": "dft", "energy_above_hull_meV_per_atom": 43, "magnetic_order": "none"}, "notes_on_the_results": {"notes": ["The free electrons' plasma energy is 3.79 eV (4.0 across c and 3.4 along c). The plasmon is given for light polarised across c, where the crystal conducts best. That polarisation's ε₁ first rises through zero at 1.80 eV, but with an ε₂ of 12 that is too damped to count as a plasmon. The lowest zero that is sharp, or has little loss, is the plasmon at 11.08 eV. By axis, the lowest plasmons are: none under 8 eV (a zero at 1.80 eV is too damped) across c and 2.92 eV (a zero at 0.35 eV is too damped) along c.", "Up to 8 eV, the mean ε₂ of the transitions between bands has a local peak of 11 at 4.4 eV. For light polarised across c, the ε₂ of the transitions between bands is already over 1 at 0.3 eV, the lowest energy that is looked at, so no onset is given. A clear window, in which it stays under 1 just above the plasmon, is looked for only where the plasmon lies under 5 eV.", "At 633 nm, by axis, ε is −0.37 + 13i across c and −7.3 + 14i along c. Depending on the polarisation, it reflects 48% across c and 61% along c, a contrast of 13 points.", "Between 0.5 and 5 eV, a small sphere of it in water absorbs with its most prominent peak at 2.96 eV, where its cross-section for each volume is 42 μm² per μm³ and ε is −1.8 + 6.7i for the polarisation that absorbs most. By 5 eV that cross-section has risen further, to 55. The sphere's plasmon needs ε₁ near −3.5 and a small ε₂.", "From 4.43 eV to 5.00 eV, ε₁ is negative for one polarisation and positive for another, and that is the widest of several such stretches. But to count as hyperbolic it has to be larger in size than ε₂ in both, and no such range is 0.05 eV wide. Within that stretch it comes nearest at 4.63 eV, where ε is 3.6 + 9.6i across c and −3.7 + 10i along c.", "The remaining notes are on the crystal's structure and ground state.", "The crystal lies 43 meV per atom above another structure of this formula, one built by analogy with a form of LaCu₂, in space group P6/mmm.", "Another structure of this formula, one from the Materials Project in space group Imma, lies 41 meV per atom below the crystal."]}, "run_times": {"this_property": ["r²SCAN single point with independent-particle optics (6 atoms, 512 k-points, 118 bands, k·p interpolation between the k-points): 2.0 min on 4 vCPUs (Intel Xeon)."]}}